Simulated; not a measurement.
{"formula": "SrSbSe2F", "space_group": "P4/nmm", "property": "phonon-limited electrical resistivity", "method": {"name": "An attempt at harmonic phonons and their coupling to the electrons by linear response in r²SCAN, without spin–orbit coupling", "program": "dft", "known_error": "In our tests it gave 0.35 to 1.6 times the measured resistivities of 37 compounds, and typically 0.85 times."}, "notes": ["The run wasn't on the structure given, but on the one to which it relaxes again in r²SCAN without dispersion forces.", "The remaining notes are on the crystal's structure and ground state.", "The ground state's two gaps alone don't show whether spin–orbit coupling has inverted the bands."], "caution": "Some of these results are doubtful; see the notes after them.", "structure": {"origin_choice": 2, "cell": {"a": 4.082, "c": 14.319}, "sites": [["Sr", "2c", 0.25, 0.25, 0.099], ["Sb", "2c", 0.25, 0.25, 0.6331], ["Se", "2c", 0.25, 0.25, 0.3894], ["Se", "2c", 0.25, 0.25, 0.8094], ["F", "2a", 0.75, 0.25, 0]], "relaxed_in": "r²SCAN+rVV10", "starting_structure": "a calculated one from the Materials Project"}, "values": {"resistivity_300K_microohm_cm": null}, "ground_state": {"method": "r²SCAN+rVV10", "program": "dft", "energy_above_hull_meV_per_atom": 0, "magnetic_order": "none"}, "notes_on_the_results": {"notes": ["With spin–orbit coupling the ground state has a gap, so the real crystal may be no metal, though it's calculated as one here.", "No value is given. On its mesh of k-points, and without spin–orbit coupling, r²SCAN gives it a gap of about 0.7 eV, so the linear response wasn't started. The crystal may be a semiconductor, or a semimetal whose small pockets that mesh misses.", "The remaining notes are on the crystal's structure and ground state.", "The ground state's bands, in r²SCAN+rVV10, touch or overlap only slightly, and that functional can close a real gap."]}, "run_times": {"this_property": ["r²SCAN single point (10 atoms, 36 k-points): 7 s on 4 vCPUs (AMD EPYC).", "r²SCAN relaxation (10 atoms, 72 k-points, 7 steps): 15 s on 4 vCPUs (AMD EPYC).", "r²SCAN relaxation (10 atoms, 243 k-points, 6 steps): 12 s on 16 vCPUs (AMD EPYC).", "Together these used 4.7 vCPU-minutes."]}}